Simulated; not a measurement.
{"formula": "Ca8PdGa2", "space_group": "C2/m", "property": "electric field gradients and quadrupole couplings", "method": {"name": "r²SCAN", "program": "our DFT code", "known_error": "In our tests on 74 crystals, 83 quadrupole couplings of various elements lay typically 10% from the measured ones, and within 25% four times in five, though small ones can be far off."}, "notes": ["The gradients are for atoms at rest. Vzz is the tensor's principal value of largest size. A coupling is the size of eQVzz/h, for the isotope's tabulated quadrupole moment Q (Stone, IAEA, INDC(NDS)-0833, 2021). A site's number counts its element's sites in the structure's order.", "The gradient at Pd is what is left of large parts that cancel. In our repeats of gradients over 0.3 × 10²¹ V/m² that passed our other checks, our DFT code's and VASP's sizes differed by over a quarter at 3 of 36 sites of Pd and 12 of 55 of Pt."], "caution": "Some of these results are doubtful; see the notes after them.", "values": {"sites": {"Ca1": {"Vzz_1e21_V_per_m2": -2.19, "asymmetry": 0.91, "isotope": "43Ca", "quadrupole_coupling_size_MHz": 2.16, "highest_NQR_line_MHz": 0.421}, "Ca2": {"Vzz_1e21_V_per_m2": -0.81, "asymmetry": 0.31, "isotope": "43Ca", "quadrupole_coupling_size_MHz": 0.795, "highest_NQR_line_MHz": 0.169}, "Ca3": {"Vzz_1e21_V_per_m2": 0.81, "asymmetry": 0.13, "isotope": "43Ca", "quadrupole_coupling_size_MHz": 0.799, "highest_NQR_line_MHz": 0.171}, "Ca4": {"Vzz_1e21_V_per_m2": 1.75, "asymmetry": 0.48, "isotope": "43Ca", "quadrupole_coupling_size_MHz": 1.73, "highest_NQR_line_MHz": 0.362}, "Pd": {"Vzz_1e21_V_per_m2": -3.33, "asymmetry": 0.04, "isotope": "105Pd", "quadrupole_coupling_size_MHz": 53.2, "highest_NQR_line_MHz": 16.0}, "Ga": {"Vzz_1e21_V_per_m2": -4.91, "asymmetry": 0.49, "Vzz_axis": "along b", "isotope": "69Ga", "quadrupole_coupling_size_MHz": 20.3, "highest_NQR_line_MHz": 10.6}}}, "structure": {"cell": {"a": 18.559, "b": 5.22, "c": 7.178, "beta": 107.08}, "sites": [["Ca", "4i", 0.0958, 0, 0.4371], ["Ca", "4i", 0.1611, 0, 0.9601], ["Ca", "4i", 0.2924, 0, 0.6919], ["Ca", "4i", 0.4698, 0, 0.2045], ["Pd", "2a", 0, 0, 0], ["Ga", "4i", 0.3157, 0, 0.2886]], "relaxed_in": "r²SCAN", "starting_structure": "a calculated one from the Alexandria database"}, "ground_state": {"method": "r²SCAN", "program": "our DFT code", "energy_above_hull_meV_per_atom": 44, "magnetic_order": "none"}, "notes_on_the_results": {"notes": ["By Löwdin's projections, Ga's p orbital along the axis of Vzz holds 1.09 electrons, and the two across it 0.98 each on average. These counts move charge from anions to cations, so they compare only between sites with like neighbours, and to about 0.03 electron. In our tests an imbalance of under 0.2 electron followed the gradient poorly.", "At Ca1, Ca2, Ca3, Ca4 and Pd, a coarser mesh of k-points may change the gradient by up to a quarter, or by 0.04 × 10²¹ V/m² where it is small.", "Where the asymmetry is near 1, Vzz's sign and axis say little."]}, "run_times": {"this_property": ["Our DFT code, r²SCAN single point with electric field gradients, 2 runs (11 atoms): 15 s (315 k-points) and 28 s (588 k-points) on 16 vCPUs (AMD EPYC).", "Our DFT code, r²SCAN single point (11 atoms, 315 k-points): 18 s on 16 vCPUs (AMD EPYC).", "Together these used 16 vCPU-minutes."]}}